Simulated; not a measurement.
{"formula": "MgCoO3", "space_group": "P-1", "property": "magnetic ordering temperature, exchange couplings and magnons", "method": {"name": "r²SCAN+U (U = 2.3 eV on Co) fit to collinear orders' energies, with a classical Monte Carlo", "program": "The DFT code and UppASD 6.0.2", "known_error": "On oxides and fluorides with a U it was mostly too low, and came within a quarter of the measured ordering temperature for 7 of 9 in our first test but only 1 of 11 in a second, where it gave 0.1 to 2 times the measured one, and it was far too high for a ferromagnetic iodide."}, "notes": ["The couplings are from the energies of collinear orders, with the relaxed crystal held. 26 runs were made, in cells of up to 20 atoms. The k-meshes have 60 to 120 points.", "The magnons are from linear spin-wave theory without anisotropy.", "The Curie–Weiss temperature is much rougher than an ordering temperature, and can have the wrong sign where couplings compete.", "A coupling's neighbours are the number of such pairs that an atom of its first site has, on average.", "With the same couplings, quantum spins S would have mean-field and Curie–Weiss temperatures (S + 1)/S times as large as these classical ones.", "With a U the couplings and magnons may still be too strong. Classical spins order too low, which can hide that in the temperature.", "The remaining notes are on the crystal's structure and ground state.", "In our tests on oxides, the gap in r²SCAN with a U missed measured ones by 0.5 eV on average, and was about as often too wide as too narrow.", "r²SCAN+U can choose the wrong magnetic order, or give one to a crystal that really has none.", "With a U, an order of the d orbitals can distort a crystal far more than it really does."], "caution": "The crystal's structure or ground state is in some doubt; see the notes after the results.", "structure": {"cell": {"a": 4.863, "b": 4.878, "c": 5.303, "alpha": 116.74, "beta": 90.5, "gamma": 119.2}, "sites": [["Mg", "2i", 0.1429, 0.2796, 0.4202], ["Co", "2i", 0.3346, 0.6831, 0.0197], ["O", "2i", 0.0643, 0.7782, 0.2311], ["O", "2i", 0.2821, 0.824, 0.7667], ["O", "2i", 0.4546, 0.513, 0.2303]], "relaxed_in": "r²SCAN+U (U = 2.3 eV on Co)", "starting_structure": "a calculated one from the Materials Project"}, "values": {"neel_temperature_K": 21, "mean_field_temperature_K": 35, "curie_weiss_temperature_K": -31, "model_keeps_the_order": true, "magnon_bandwidth_meV": 20, "fastest_magnon_speed_km_per_s": 7.3, "slowest_magnon_speed_km_per_s": 2.6, "mean_spins_with_what_they_induce_μB": {"Co": 1.0}, "chief_couplings": [{"pair": "Co–Co", "distance_Å": 2.79, "neighbours": 1, "spins": "opposed", "J_meV": -3.13}, {"pair": "Co–Co", "distance_Å": 2.82, "neighbours": 1, "spins": "opposed", "J_meV": -1.15}, {"pair": "Co–Co", "distance_Å": 2.88, "neighbours": 1, "spins": "opposed", "J_meV": -1.7}, {"pair": "Co–Co", "distance_Å": 4.35, "neighbours": 1, "spins": "opposed", "J_meV": 0.05}, {"pair": "Co–Co", "distance_Å": 4.87, "neighbours": 2, "spins": "parallel", "J_meV": -0.14}, {"pair": "Co–Co", "distance_Å": 4.87, "neighbours": 2, "spins": "parallel", "J_meV": 0.06}, {"pair": "Co–Co", "distance_Å": 4.93, "neighbours": 2, "spins": "parallel", "J_meV": 0.2}, {"pair": "Co–Co", "distance_Å": 5.3, "neighbours": 2, "spins": "parallel", "J_meV": 0.16}, {"pair": "Co–Co", "distance_Å": 5.35, "neighbours": 2, "spins": "parallel", "J_meV": -0.06}, {"pair": "Co–Co", "distance_Å": 5.35, "neighbours": 2, "spins": "parallel", "J_meV": 0.0}, {"pair": "Co–Co", "distance_Å": 5.41, "neighbours": 1, "spins": "opposed", "J_meV": -0.09}, {"pair": "Co–Co", "distance_Å": 5.5, "neighbours": 1, "spins": "opposed", "J_meV": -0.2}, {"pair": "Co–Co", "distance_Å": 5.53, "neighbours": 1, "spins": "opposed", "J_meV": -2.17}, {"pair": "Co–Co", "distance_Å": 5.55, "neighbours": 1, "spins": "opposed", "J_meV": -0.11}, {"pair": "Co–Co", "distance_Å": 7.16, "neighbours": 2, "spins": "parallel", "J_meV": -0.01}]}, "ground_state": {"method": "r²SCAN+U", "program": "dft", "energy_above_hull_meV_per_atom": 97, "magnetic_order": "antiferromagnetic"}, "notes_on_the_results": {"notes": ["They are fitted to E = −Σ J e·e over pairs of unit vectors, so a positive J favours parallel spins. There are 15 couplings, out to 7.2 Å, which take in those of longer bonds. The fit has no separate term for 8 bonds within that reach, the shortest at 5.71 Å, so their couplings are either missing or taken in by others. The fit misses the energies by 0.00 meV per spin, where those energies span 8.5 meV per spin.", "All of one atom's couplings add up to: Co +8.93 meV. In such a sum each counts as positive where it favours this order. In the model, parallel spins lie 8.5 meV per spin above this order, with the structure held.", "In the model this order is stable against every small turn, so no spiral, canting or other order lies lower.", "The remaining notes are on the crystal's structure and ground state.", "The crystal's relaxation began in space group R-3 with 10 atoms in the primitive cell, and didn't keep that symmetry.", "Learned potentials relaxed some other structures of this formula and put them higher, and DFT didn't calculate them, so one may still be lower."]}, "run_times": {"this_property": ["r²SCAN+U single point, 2 runs (10 atoms, 120 k-points, spin-polarised): 20 to 25 s each on 4 vCPUs (AMD EPYC).", "r²SCAN+U single point, 24 runs (20 atoms, 60 k-points, spin-polarised): 8 to 22 s each on 16 vCPUs (AMD EPYC), summing to 4.8 min.", "UppASD, classical Heisenberg Monte Carlo temperature scan with the model's ground state and spin waves (2 spins and 22 couplings per cell, supercells of some thousands of spins): 21 s on 16 vCPUs (Intel Xeon).", "Together these used 85 vCPU-minutes."]}}